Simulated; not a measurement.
{"material": "amorphous SiO₂/largely crystalline HfO₂ with an oxide layer of 75% Ge and 25% Ba", "family": "dipole layers between amorphous silica and largely crystalline hafnia", "design": {"dopant": "Ba", "codopant": "Ge", "share": 75}, "added_cations_1e14_per_cm2": {"Ba": 1.81, "Ge": 5.44}, "method": "Learned potentials made this structure. NEP89 quenched the two films, and PET-MAD relaxed them, and then, with every mass set to 25 u, melted the middle of the stack at 5000 K, held it at 3200 K for 4.5 ps, cooled it to 1400 K in 9 ps and then to 100 K, and relaxed it. r²SCAN at 500 eV (PAW, Γ point, dipole correction) then relaxed it for up to 12 steps, towards 0.12 eV/Å. Atoms tagged 0 stayed where the potentials put them, and those tagged 2 moved as one body. The undoped stacks' and crystalline oxides' values were calculated beforehand in the DFT code, with the same PAW files. A threshold shift is the vacuum step of a blank, which is the same stack with a layer of HfO₂, less this stack's.", "check_against_measurements": "This method missed its check: for six elements, differences between mean shifts were 0.32 V off, where 0.25 was allowed and predicting no change gives 0.44. That supports a large change's direction, and not its size. The other quantities are unchecked. No measured shift was compared for Ba. No measured shift was compared for Ge.", "limits": "There is no silicon channel, gate metal or fixed charge, and the layer was put at the interface by hand. The potentials have no explicit long-range electrostatics. PET-MAD's energies favour large dipoles more than r²SCAN's do, so it probably exaggerates differences between layers. The slab's free faces can set its gap. The melt's height is fixed by an assumed volume for each oxide, which the added thickness mostly repeats.", "note": "This is one small glass. Its step scatters from glass to glass by 0.6 to 1.2 V, depending on the layer, so only the mean of many is a prediction. A state's shares are as the DFT code divides it among the atoms, and another division would give other shares.", "zero_of_the_shifts": "The blank only adds HfO₂ to HfO₂, which should shift nothing, yet its vacuum step lies 0.26 ± 0.05 V from that of the stack with no layer, for an unknown cause. So the zero of these shifts is unsure by about that much, and those from the blank were mostly more negative than the measured ones.", "threshold_shift_of_all_cells_V": {"mean": -0.513, "standard_error": 0.077, "cells": 126, "mean_from_the_stack_with_no_layer": -0.243}, "r2SCAN": {"vacuum_step_hafnia_less_silica_eV": -0.434, "slab_gap_eV": 3.711, "highest_filled_state_shares": {"Si": 0.0, "O": 0.94, "Hf": 0.05, "Ge": 0.0, "Ba": 0.0}, "lowest_empty_state_shares": {"Si": 0.03, "O": 0.6, "Hf": 0.15, "Ge": 0.21, "Ba": 0.01}, "threshold_shift_V": -1.483, "largest_force_left_eV_per_angstrom": 0.074, "dopants": {"Ba": {"effective_coordination_number": 7.3, "oxygen_bond_angstrom": 2.787, "share_of_its_oxygens_on_Si": 0.53, "share_of_its_oxygens_on_Hf": 0.53}, "Ge": {"effective_coordination_number": 3.97, "oxygen_bond_angstrom": 1.756, "share_of_its_oxygens_on_Si": 0.24, "share_of_its_oxygens_on_Hf": 0.62}}, "Si_O_Si_bridges": 43, "oxygens_on_one_Si": 10, "O_O_bonds": 0}, "structure_from_the_learned_potentials": {"cell_angstrom": [10.5, 10.5, 29.0], "elements": "Si Si O O Si O Si O O O O O Si O O O Si O O O O Si O O Si O O O O O Si O O O O O O Si O O Si O O O Si O O O O O O Si O Si O O O Si O Si Si O Si Si Si Si Si O Si O Si O O O O Hf O Hf O O Hf O O Hf Hf Hf O Hf Hf O Hf O O O O O O O O Hf Hf O O O Hf Hf O Hf O O O O O Hf O O Hf Hf O O O Hf O O O O O Hf O O O Hf Hf O O O O Hf Hf Hf O O O O O O O Ge O Ba O O Ba O O O O Ge O Ge Ge O Ge O Ge O", "tags": "1110110010101001010011110011100110001110111001110010000001111010000001102221222211111211211112222121222122122211211222111121112111222122112121211111111111111111111111", "positions_angstrom": [[1.654, 5.81, 13.139], [0.598, 3.476, 11.644], [9.566, 7.6, 9.94], [8.092, 8.083, 7.673], [0.082, 2.345, 8.845], [0.286, 5.909, 13.961], [3.524, 4.917, 7.699], [3.116, 3.634, 6.754], [3.495, 8.552, 10.467], [4.098, 6.416, 5.207], [4.272, 3.422, 11.323], [0.769, 2.7, 5.778], [3.556, 7.645, 11.838], [2.774, 8.664, 6.177], [2.64, 6.227, 7.34], [7.733, 1.541, 9.606], [5.498, 5.743, 5.839], [0.007, 3.277, 10.155], [1.29, 6.825, 5.251], [4.812, 10.078, 5.771], [5.286, 10.024, 15.178], [4.346, 4.856, 10.508], [1.536, 4.768, 11.868], [3.851, 0.703, 10.684], [6.309, 0.128, 5.965], [5.06, 5.32, 7.346], [2.018, 9.265, 18.726], [4.156, 6.161, 11.451], [3.314, 4.691, 9.278], [6.863, 2.955, 7.408], [2.055, 2.389, 6.734], [5.309, 2.157, 9.296], [4.417, 8.488, 12.942], [10.346, 6.828, 7.592], [1.585, 2.335, 8.292], [8.13, 5.674, 8.686], [1.583, 10.286, 10.448], [8.878, 0.5, 10.063], [5.877, 1.558, 12.045], [6.619, 6.899, 5.783], [0.91, 0.59, 11.705], [10.058, 0.795, 8.986], [7.216, 7.035, 10.749], [3.594, 10.123, 8.206], [2.75, 7.057, 5.946], [7.948, 4.378, 11.062], [5.802, 5.017, 9.848], [8.054, 9.625, 10.354], [6.418, 1.572, 5.206], [9.166, 7.465, 5.351], [9.748, 0.672, 11.473], [3.431, 10.082, 6.6], [10.021, 4.987, 5.84], [7.791, 7.989, 6.066], [2.642, 0.963, 6.236], [6.151, 4.342, 5.232], [6.517, 0.387, 7.55], [5.074, 8.571, 14.459], [2.117, 7.251, 12.504], [3.131, 10.029, 9.853], [4.904, 1.922, 10.854], [9.66, 3.036, 7.761], [7.293, 5.506, 10.1], [9.029, 7.041, 8.512], [10.364, 6.546, 5.981], [6.956, 3.012, 5.775], [6.589, 1.735, 8.436], [8.534, 3.008, 5.379], [9.867, 3.431, 6.186], [1.466, 2.118, 11.885], [8.396, 8.136, 10.93], [7.341, 9.453, 5.512], [5.988, 7.368, 23.788], [8.381, 9.117, 21.781], [3.181, 0.368, 23.736], [3.491, 5.87, 15.924], [5.659, 2.118, 21.977], [9.798, 0.364, 22.266], [5.988, 0.368, 23.788], [3.131, 9.119, 21.779], [10.176, 5.871, 15.896], [9.826, 8.691, 17.94], [6.827, 6.802, 16.82], [5.478, 3.149, 18.447], [8.68, 2.729, 15.875], [7.132, 9.117, 23.366], [7.006, 7.192, 19.413], [8.274, 2.169, 19.648], [4.546, 7.368, 22.261], [4.479, 0.397, 20.189], [3.676, 9.272, 19.694], [7.557, 3.037, 13.883], [2.386, 1.844, 15.185], [5.659, 5.617, 21.976], [3.13, 2.119, 21.779], [0.739, 0.365, 23.792], [3.13, 5.621, 21.779], [7.329, 1.216, 15.971], [8.429, 3.869, 23.74], [8.415, 5.646, 19.64], [1.884, 5.615, 23.366], [5.988, 3.869, 23.79], [0.409, 9.116, 21.978], [9.641, 3.822, 20.073], [7.133, 5.617, 23.367], [1.884, 2.116, 23.366], [8.784, 8.33, 12.494], [7.133, 2.117, 23.367], [0.738, 3.866, 23.794], [3.179, 3.868, 23.734], [6.58, 1.531, 18.725], [4.233, 7.361, 20.168], [8.38, 2.119, 21.782], [3.357, 5.567, 19.672], [4.398, 1.535, 17.339], [3.18, 7.368, 23.737], [9.796, 7.366, 22.267], [4.547, 3.869, 22.262], [1.654, 5.116, 18.961], [7.298, 9.527, 18.053], [4.364, 3.914, 19.97], [1.057, 8.612, 17.21], [0.408, 5.616, 21.98], [9.205, 0.374, 20.034], [8.366, 4.841, 15.567], [7.078, 3.992, 19.487], [0.408, 2.116, 21.981], [0.305, 3.799, 18.27], [9.5, 7.293, 20.195], [9.134, 7.52, 15.263], [0.74, 7.366, 23.791], [1.885, 9.114, 23.365], [9.796, 3.865, 22.267], [4.484, 6.102, 17.939], [8.429, 7.368, 23.741], [8.43, 0.366, 23.739], [1.604, 2.242, 18.033], [6.044, 0.152, 17.069], [4.548, 0.369, 22.263], [8.597, 9.007, 19.445], [5.659, 9.119, 21.976], [9.141, 2.484, 17.854], [8.38, 5.62, 21.781], [4.162, 7.659, 15.428], [2.778, 5.225, 14.176], [1.536, 6.728, 16.488], [0.141, 3.906, 16.232], [8.274, 4.187, 12.782], [9.533, 5.53, 17.971], [4.684, 2.954, 13.985], [1.164, 10.472, 13.184], [5.305, 5.264, 15.02], [7.625, 0.336, 13.447], [9.925, 1.47, 14.887], [1.245, 9.95, 15.848], [9.907, 3.561, 12.733], [6.648, 8.18, 14.157], [2.846, 2.3, 16.863], [7.743, 5.801, 13.238], [1.006, 0.757, 14.77], [5.79, 7.378, 18.141], [3.57, 3.919, 16.829], [6.711, 5.253, 16.022], [4.875, 8.881, 17.999], [8.165, 7.36, 13.863], [6.531, 3.711, 16.845]]}, "structure_after_r2SCAN": {"cell_angstrom": [10.5, 10.5, 29.0], "elements": "Si Si O O Si O Si O O O O O Si O O O Si O O O O Si O O Si O O O O O Si O O O O O O Si O O Si O O O Si O O O O O O Si O Si O O O Si O Si Si O Si Si Si Si Si O Si O Si O O O O Hf O Hf O O Hf O O Hf Hf Hf O Hf Hf O Hf O O O O O O O O Hf Hf O O O Hf Hf O Hf O O O O O Hf O O Hf Hf O O O Hf O O O O O Hf O O O Hf Hf O O O O Hf Hf Hf O O O O O O O Ge O Ba O O Ba O O O O Ge O Ge Ge O Ge O Ge O", "tags": "1110110010101001010011110011100110001110111001110010000001111010000001102221222211111211211112222121222122122211211222111121112111222122112121211111111111111111111111", "positions_angstrom": [[1.642, 5.74, 13.04], [0.587, 3.405, 11.616], [9.569, 7.589, 9.936], [8.092, 8.083, 7.673], [0.071, 2.3, 8.821], [0.27, 5.834, 13.851], [3.524, 4.917, 7.699], [3.116, 3.634, 6.754], [3.468, 8.51, 10.411], [4.098, 6.416, 5.207], [4.267, 3.366, 11.311], [0.769, 2.7, 5.778], [3.538, 7.592, 11.771], [2.774, 8.664, 6.177], [2.64, 6.227, 7.34], [7.73, 1.532, 9.598], [5.498, 5.743, 5.839], [-0.038, 3.191, 10.146], [1.29, 6.825, 5.251], [4.812, 10.078, 5.771], [5.255, 9.932, 15.061], [4.354, 4.796, 10.5], [1.507, 4.717, 11.756], [3.815, 0.664, 10.676], [6.309, 0.128, 5.965], [5.06, 5.32, 7.346], [2.015, 9.149, 18.573], [4.164, 6.121, 11.403], [3.32, 4.658, 9.267], [6.863, 2.955, 7.408], [2.055, 2.389, 6.734], [5.278, 2.115, 9.263], [4.412, 8.435, 12.852], [10.346, 6.828, 7.592], [1.585, 2.335, 8.292], [8.13, 5.674, 8.686], [1.556, 10.252, 10.35], [8.868, 0.467, 10.018], [5.88, 1.478, 11.974], [6.619, 6.899, 5.783], [0.91, 0.527, 11.634], [10.025, 0.751, 8.91], [7.202, 7.014, 10.722], [3.594, 10.123, 8.206], [2.75, 7.057, 5.946], [7.997, 4.36, 11.017], [5.816, 4.944, 9.848], [8.036, 9.598, 10.325], [6.418, 1.572, 5.206], [9.166, 7.465, 5.351], [9.752, 0.621, 11.411], [3.431, 10.082, 6.6], [10.021, 4.987, 5.84], [7.791, 7.989, 6.066], [2.642, 0.963, 6.236], [6.151, 4.342, 5.232], [6.517, 0.387, 7.55], [5.068, 8.473, 14.364], [2.102, 7.191, 12.425], [3.115, 9.995, 9.824], [4.879, 1.873, 10.822], [9.66, 3.036, 7.761], [7.293, 5.48, 10.088], [9.029, 7.041, 8.512], [10.364, 6.546, 5.981], [6.956, 3.012, 5.775], [6.589, 1.735, 8.436], [8.534, 3.008, 5.379], [9.867, 3.431, 6.186], [1.462, 2.052, 11.844], [8.383, 8.111, 10.911], [7.341, 9.453, 5.512], [5.978, 7.188, 23.616], [8.371, 8.937, 21.609], [3.171, 0.187, 23.564], [3.493, 5.732, 15.792], [5.649, 1.938, 21.805], [9.788, 0.184, 22.094], [5.978, 0.188, 23.617], [3.121, 8.938, 21.607], [10.202, 5.732, 15.802], [9.838, 8.511, 17.795], [6.838, 6.638, 16.67], [5.472, 3.019, 18.276], [8.671, 2.586, 15.746], [7.122, 8.937, 23.194], [7.011, 7.026, 19.251], [8.258, 1.993, 19.488], [4.536, 7.187, 22.09], [4.505, 0.205, 20.01], [3.673, 9.1, 19.533], [7.54, 2.941, 13.775], [2.37, 1.719, 15.053], [5.649, 5.437, 21.804], [3.12, 1.938, 21.607], [0.729, 0.184, 23.62], [3.12, 5.44, 21.608], [7.323, 1.068, 15.829], [8.419, 3.688, 23.568], [8.412, 5.48, 19.487], [1.874, 5.434, 23.195], [5.978, 3.688, 23.618], [0.399, 8.936, 21.807], [9.629, 3.642, 19.913], [7.123, 5.436, 23.195], [1.874, 1.935, 23.195], [8.79, 8.276, 12.465], [7.123, 1.936, 23.195], [0.728, 3.685, 23.623], [3.169, 3.687, 23.563], [6.56, 1.389, 18.561], [4.24, 7.183, 19.988], [8.37, 1.938, 21.61], [3.354, 5.392, 19.523], [4.391, 1.388, 17.178], [3.17, 7.188, 23.566], [9.786, 7.185, 22.095], [4.537, 3.688, 22.09], [1.658, 4.935, 18.805], [7.31, 9.366, 17.895], [4.36, 3.747, 19.805], [1.065, 8.48, 17.067], [0.398, 5.435, 21.808], [9.183, 0.206, 19.861], [8.393, 4.704, 15.445], [7.073, 3.839, 19.292], [0.398, 1.936, 21.81], [0.3, 3.625, 18.133], [9.5, 7.114, 20.027], [9.158, 7.41, 15.211], [0.73, 7.185, 23.62], [1.875, 8.934, 23.194], [9.786, 3.685, 22.096], [4.521, 5.896, 17.789], [8.419, 7.188, 23.569], [8.42, 0.186, 23.567], [1.592, 2.07, 17.893], [6.05, 0.005, 16.955], [4.538, 0.189, 22.092], [8.6, 8.831, 19.287], [5.648, 8.938, 21.804], [9.142, 2.317, 17.701], [8.37, 5.439, 21.61], [4.178, 7.524, 15.313], [2.765, 5.125, 14.05], [1.565, 6.591, 16.374], [0.165, 3.766, 16.092], [8.285, 4.126, 12.736], [9.549, 5.36, 17.834], [4.736, 2.738, 14.004], [1.19, 10.354, 13.072], [5.303, 5.123, 14.866], [7.612, 0.226, 13.354], [9.906, 1.32, 14.746], [1.242, 9.833, 15.724], [9.912, 3.487, 12.718], [6.646, 8.09, 14.079], [2.836, 2.149, 16.732], [7.727, 5.734, 13.187], [0.999, 0.636, 14.652], [5.788, 7.204, 17.986], [3.575, 3.761, 16.666], [6.719, 5.103, 15.852], [4.877, 8.706, 17.833], [8.175, 7.282, 13.823], [6.53, 3.54, 16.646]]}, "run_times": ["melt and quench of 2 cells with the learned potential PET-MAD, 64 runs (166 atoms): 2,185 to 6,612 s each on 4 vCPUs (AMD EPYC, Intel Xeon).", "r²SCAN relaxation, 128 runs (166 atoms): 106 to 1,053 s each on 16 vCPUs (AMD EPYC, Intel Xeon).", "HSE06 single point, 4 runs (166 atoms): 388 to 528 s each on 16 vCPUs (AMD EPYC)."]}